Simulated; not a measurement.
{"material": "amorphous Ta₀.₇Si₀.₃O₁.₇₁N₀.₄₃ on 4H-SiC", "family": "amorphous insulators on GaN and silicon carbide", "design": {"channel": "4H-SiC", "host": "Ta", "guest": "Si", "share": 0.3, "nitrogen": 0.2}, "what": "one periodic stack of amorphous Ta₀.₇Si₀.₃O₁.₇₁N₀.₄₃ and 4H-SiC(0001), with two interfaces", "formula": "Ta21C120H24N15O60Si129", "method": "Quenched from the melt with the learned potential PET-MAD, and partly relaxed in r²SCAN with the channel's inner planes held. The barriers use this stack's line-up, HSE06 edges for the channel, and dielectric-dependent PBE0 edges for the vibrating glass. The channel is two mirrored halves, whose backs are capped with hydrogen and face each other across a gap.", "check_against_measurements": {"summary": "Barriers for holes were compared with 18 photoemission values from three groups, mostly of simple oxides on GaN. A change of insulator within one group's values was 0.63 eV off, against 1.03 eV for predicting no change, but among the metal oxides alone it was hardly better than predicting no change. Barriers for electrons failed the same check (1.6 eV off, no better than no change), and oxynitrides, the interface's own dipole and the other properties are unchecked.", "properties": {"barrier for holes": {"bar": "missed, with an error in a change of 0.63 eV, where 0.5 was allowed and predicting no change gives 1.03", "least_change_taken_as_resolved": "0.65 eV"}}, "failed": {"barrier for electrons": "an error in a change of 1.63 eV, against a bar of 0.50 and 1.60 for predicting no change"}}, "known_limit": "Against 12 measured cases on GaN and SiC, ten of this method's conduction edges were within about 0.8 eV, as often high as low. MgO's was about 3 eV too low, and that of an oxide of Al and Ti 1.5 eV too high. So a change in the barrier for electrons between insulators was no better than predicting none.", "caveats": ["By our own rule, a cell is partly crystallised if its cations' strongest Bragg peak is over half a perfect crystal's. Glassy ones have 0.15 to 0.4 of it, and some lie between.", "The hybrid's gaps of these glasses can miss those of real films by about 2 eV either way. Silica's is 9.9 eV against a measured 8.9 (Afanas'ev and Stesmans, 2000), and MgO's barriers on GaN are 2.3 eV for holes and 0.1 for electrons, against a measured 1.2 and 2.8 (Supardan and colleagues, 2019)."], "quench_ps": 13.8, "partly_crystallised": false, "strongest_bragg_peak_of_the_cations": 0.317, "barriers_ev": {"electrons": 0.028, "holes": 1.717}, "r2scan_gap_at_one_k_point_ev": 2.208, "largest_force_left_ev_angstrom": 0.103, "structure_from_learned_potential": {"lattice_angstrom": [[9.228, 5.328, 0.0], [-9.228, 5.328, 0.0], [0.0, 0.0, 45.386]], "sites_fractional": [["Si", 0.0002, 0.5029, 0.6018], ["Si", 0.1642, 0.8332, 0.6034], ["Si", 0.9996, 0.9998, 0.6052], ["Si", 0.1653, 0.3319, 0.6036], ["Si", 0.3324, 0.6747, 0.6031], ["Si", 0.336, 0.1673, 0.6029], ["Si", 0.5009, 0.5019, 0.6043], ["Si", 0.6591, 0.8388, 0.6067], ["Si", 0.5006, 0.0043, 0.6004], ["Si", 0.667, 0.3356, 0.6036], ["Si", 0.8295, 0.6671, 0.6048], ["Si", 0.8375, 0.1689, 0.6044], ["C", 0.1661, 0.6697, 0.5886], ["C", 0.3306, 0.9989, 0.5888], ["C", 0.167, 0.1658, 0.59], ["C", 0.3326, 0.5032, 0.5918], ["C", 0.4989, 0.8363, 0.589], ["C", 0.5, 0.3359, 0.5892], ["C", 0.6651, 0.6725, 0.5915], ["C", 0.8314, 0.9992, 0.5912], ["C", 0.6711, 0.1703, 0.5897], ["C", 0.832, 0.5027, 0.5899], ["C", 0.9973, 0.8333, 0.5909], ["C", 0.0004, 0.3349, 0.5895], ["Si", 0.1668, 0.6675, 0.5477], ["Si", 0.3323, 0.9994, 0.5477], ["Si", 0.1666, 0.1662, 0.5485], ["Si", 0.3331, 0.5003, 0.549], ["Si", 0.5002, 0.8336, 0.5479], ["Si", 0.5, 0.334, 0.5482], ["Si", 0.6667, 0.6684, 0.5492], ["Si", 0.8325, 0.9992, 0.5491], ["Si", 0.6682, 0.1677, 0.5482], ["Si", 0.8326, 0.5005, 0.5484], ["Si", 0.9991, 0.8333, 0.5487], ["Si", 0.9998, 0.3331, 0.5482], ["C", 0.1667, 0.5, 0.5346], ["C", 0.3333, 0.8333, 0.5346], ["C", 0.1667, 1.0, 0.5346], ["C", 0.3333, 0.3333, 0.5346], ["C", 0.5, 0.6667, 0.5346], ["C", 0.5, 0.1667, 0.5346], ["C", 0.6667, 0.5, 0.5346], ["C", 0.8333, 0.8333, 0.5346], ["C", 0.6667, 1.0, 0.5346], ["C", 0.8333, 0.3333, 0.5346], ["C", 0.0, 0.6667, 0.5346], ["C", 0.0, 0.1667, 0.5346], ["Si", 0.1667, 0.5, 0.4928], ["Si", 0.3333, 0.8333, 0.4928], ["Si", 0.1667, 1.0, 0.4928], ["Si", 0.3333, 0.3333, 0.4928], ["Si", 0.5, 0.6667, 0.4928], ["Si", 0.5, 0.1667, 0.4928], ["Si", 0.6667, 0.5, 0.4928], ["Si", 0.8333, 0.8333, 0.4928], ["Si", 0.6667, 1.0, 0.4928], ["Si", 0.8333, 0.3333, 0.4928], ["Si", 0.0, 0.6667, 0.4928], ["Si", 0.0, 0.1667, 0.4928], ["C", 0.1667, 0.6667, 0.479], ["C", 0.3333, 0.0, 0.479], ["C", 0.1667, 0.1667, 0.479], ["C", 0.3333, 0.5, 0.479], ["C", 0.5, 0.8333, 0.479], ["C", 0.5, 0.3333, 0.479], ["C", 0.6667, 0.6667, 0.479], ["C", 0.8333, 0.0, 0.479], ["C", 0.6667, 0.1667, 0.479], ["C", 0.8333, 0.5, 0.479], ["C", 0.0, 0.8333, 0.479], ["C", 0.0, 0.3333, 0.479], ["Si", 0.1667, 0.6667, 0.4374], ["Si", 0.3333, 0.0, 0.4374], ["Si", 0.1667, 0.1667, 0.4374], ["Si", 0.3333, 0.5, 0.4374], ["Si", 0.5, 0.8333, 0.4374], ["Si", 0.5, 0.3333, 0.4374], ["Si", 0.6667, 0.6667, 0.4374], ["Si", 0.8333, 0.0, 0.4374], ["Si", 0.6667, 0.1667, 0.4374], ["Si", 0.8333, 0.5, 0.4374], ["Si", 0.0, 0.8333, 0.4374], ["Si", 0.0, 0.3333, 0.4374], ["C", 1.0, 0.5, 0.4236], ["C", 0.1667, 0.8333, 0.4236], ["C", 0.0, 0.0, 0.4236], ["C", 0.1667, 0.3333, 0.4236], ["C", 0.3333, 0.6667, 0.4236], ["C", 0.3333, 0.1667, 0.4236], ["C", 0.5, 0.5, 0.4236], ["C", 0.6667, 0.8333, 0.4236], ["C", 0.5, 1.0, 0.4236], ["C", 0.6667, 0.3333, 0.4236], ["C", 0.8333, 0.6667, 0.4236], ["C", 0.8333, 0.1667, 0.4236], ["Si", 1.0, 0.5, 0.3819], ["Si", 0.1667, 0.8333, 0.3819], ["Si", 0.0, 0.0, 0.3819], ["Si", 0.1667, 0.3333, 0.3819], ["Si", 0.3333, 0.6667, 0.3819], ["Si", 0.3333, 0.1667, 0.3819], ["Si", 0.5, 0.5, 0.3819], ["Si", 0.6667, 0.8333, 0.3819], ["Si", 0.5, 1.0, 0.3819], ["Si", 0.6667, 0.3333, 0.3819], ["Si", 0.8333, 0.6667, 0.3819], ["Si", 0.8333, 0.1667, 0.3819], ["C", 0.1667, 0.6667, 0.368], ["C", 0.3333, 0.0, 0.368], ["C", 0.1667, 0.1667, 0.368], ["C", 0.3333, 0.5, 0.368], ["C", 0.5, 0.8333, 0.368], ["C", 0.5, 0.3333, 0.368], ["C", 0.6667, 0.6667, 0.368], ["C", 0.8333, 0.0, 0.368], ["C", 0.6667, 0.1667, 0.368], ["C", 0.8333, 0.5, 0.368], ["C", 0.0, 0.8333, 0.368], ["C", 0.0, 0.3333, 0.368], ["H", 0.1667, 0.6667, 0.3444], ["H", 0.3333, 0.0, 0.3444], ["H", 0.1667, 0.1667, 0.3444], ["H", 0.3333, 0.5, 0.3444], ["H", 0.5, 0.8333, 0.3444], ["H", 0.5, 0.3333, 0.3444], ["H", 0.6667, 0.6667, 0.3444], ["H", 0.8333, 0.0, 0.3444], ["H", 0.6667, 0.1667, 0.3444], ["H", 0.8333, 0.5, 0.3444], ["H", 0.0, 0.8333, 0.3444], ["H", 0.0, 0.3333, 0.3444], ["Si", 0.0011, 0.5098, 0.9981], ["Si", 0.1677, 0.8387, 0.0009], ["Si", 0.9983, 0.0074, 0.0], ["Si", 0.1699, 0.3393, 0.0008], ["Si", 0.3338, 0.6697, 0.9995], ["Si", 0.3312, 0.1688, 0.0009], ["Si", 0.4999, 0.5014, 0.0011], ["Si", 0.6649, 0.8364, 0.0008], ["Si", 0.4987, 0.0041, 0.9986], ["Si", 0.6685, 0.3375, 0.0008], ["Si", 0.8351, 0.6723, 1.0], ["Si", 0.8284, 0.1683, 0.9972], ["C", 0.1673, 0.6703, 0.0137], ["C", 0.3334, 0.0034, 0.0138], ["C", 0.165, 0.1697, 0.0145], ["C", 0.3347, 0.5037, 0.0146], ["C", 0.4993, 0.8377, 0.0136], ["C", 0.5, 0.3351, 0.0138], ["C", 0.6678, 0.6696, 0.0138], ["C", 0.8317, 0.0043, 0.0132], ["C", 0.6667, 0.1695, 0.0137], ["C", 0.8346, 0.5052, 0.0137], ["C", 1.0, 0.8402, 0.0138], ["C", 0.9984, 0.338, 0.0112], ["Si", 0.1667, 0.6669, 0.0552], ["Si", 0.3336, 0.0003, 0.0554], ["Si", 0.1661, 0.1668, 0.0558], ["Si", 0.3336, 0.5008, 0.0557], ["Si", 0.4997, 0.8343, 0.0552], ["Si", 0.5, 0.3335, 0.0556], ["Si", 0.667, 0.6671, 0.0555], ["Si", 0.833, 0.0011, 0.0552], ["Si", 0.667, 0.1668, 0.0551], ["Si", 0.8339, 0.5009, 0.0553], ["Si", 0.9999, 0.8348, 0.0554], ["Si", 0.9992, 0.3344, 0.0544], ["C", 0.1667, 0.5, 0.0692], ["C", 0.3333, 0.8333, 0.0692], ["C", 0.1667, 1.0, 0.0692], ["C", 0.3333, 0.3333, 0.0692], ["C", 0.5, 0.6667, 0.0692], ["C", 0.5, 0.1667, 0.0692], ["C", 0.6667, 0.5, 0.0692], ["C", 0.8333, 0.8333, 0.0692], ["C", 0.6667, 1.0, 0.0692], ["C", 0.8333, 0.3333, 0.0692], ["C", 0.0, 0.6667, 0.0692], ["C", 0.0, 0.1667, 0.0692], ["Si", 0.1667, 0.5, 0.111], ["Si", 0.3333, 0.8333, 0.111], ["Si", 0.1667, 1.0, 0.111], ["Si", 0.3333, 0.3333, 0.111], ["Si", 0.5, 0.6667, 0.111], ["Si", 0.5, 0.1667, 0.111], ["Si", 0.6667, 0.5, 0.111], ["Si", 0.8333, 0.8333, 0.111], ["Si", 0.6667, 1.0, 0.111], ["Si", 0.8333, 0.3333, 0.111], ["Si", 0.0, 0.6667, 0.111], ["Si", 0.0, 0.1667, 0.111], ["C", 0.1667, 0.6667, 0.1248], ["C", 0.3333, 0.0, 0.1248], ["C", 0.1667, 0.1667, 0.1248], ["C", 0.3333, 0.5, 0.1248], ["C", 0.5, 0.8333, 0.1248], ["C", 0.5, 0.3333, 0.1248], ["C", 0.6667, 0.6667, 0.1248], ["C", 0.8333, 0.0, 0.1248], ["C", 0.6667, 0.1667, 0.1248], ["C", 0.8333, 0.5, 0.1248], ["C", 0.0, 0.8333, 0.1248], ["C", 0.0, 0.3333, 0.1248], ["Si", 0.1667, 0.6667, 0.1664], ["Si", 0.3333, 0.0, 0.1664], ["Si", 0.1667, 0.1667, 0.1664], ["Si", 0.3333, 0.5, 0.1664], ["Si", 0.5, 0.8333, 0.1664], ["Si", 0.5, 0.3333, 0.1664], ["Si", 0.6667, 0.6667, 0.1664], ["Si", 0.8333, 0.0, 0.1664], ["Si", 0.6667, 0.1667, 0.1664], ["Si", 0.8333, 0.5, 0.1664], ["Si", 0.0, 0.8333, 0.1664], ["Si", 0.0, 0.3333, 0.1664], ["C", 1.0, 0.5, 0.1802], ["C", 0.1667, 0.8333, 0.1802], ["C", 0.0, 0.0, 0.1802], ["C", 0.1667, 0.3333, 0.1802], ["C", 0.3333, 0.6667, 0.1802], ["C", 0.3333, 0.1667, 0.1802], ["C", 0.5, 0.5, 0.1802], ["C", 0.6667, 0.8333, 0.1802], ["C", 0.5, 1.0, 0.1802], ["C", 0.6667, 0.3333, 0.1802], ["C", 0.8333, 0.6667, 0.1802], ["C", 0.8333, 0.1667, 0.1802], ["Si", 1.0, 0.5, 0.2219], ["Si", 0.1667, 0.8333, 0.2219], ["Si", 0.0, 0.0, 0.2219], ["Si", 0.1667, 0.3333, 0.2219], ["Si", 0.3333, 0.6667, 0.2219], ["Si", 0.3333, 0.1667, 0.2219], ["Si", 0.5, 0.5, 0.2219], ["Si", 0.6667, 0.8333, 0.2219], ["Si", 0.5, 1.0, 0.2219], ["Si", 0.6667, 0.3333, 0.2219], ["Si", 0.8333, 0.6667, 0.2219], ["Si", 0.8333, 0.1667, 0.2219], ["C", 0.1667, 0.6667, 0.2358], ["C", 0.3333, 0.0, 0.2358], ["C", 0.1667, 0.1667, 0.2358], ["C", 0.3333, 0.5, 0.2358], ["C", 0.5, 0.8333, 0.2358], ["C", 0.5, 0.3333, 0.2358], ["C", 0.6667, 0.6667, 0.2358], ["C", 0.8333, 0.0, 0.2358], ["C", 0.6667, 0.1667, 0.2358], ["C", 0.8333, 0.5, 0.2358], ["C", 0.0, 0.8333, 0.2358], ["C", 0.0, 0.3333, 0.2358], ["H", 0.1667, 0.6667, 0.2594], ["H", 0.3333, 0.0, 0.2594], ["H", 0.1667, 0.1667, 0.2594], ["H", 0.3333, 0.5, 0.2594], ["H", 0.5, 0.8333, 0.2594], ["H", 0.5, 0.3333, 0.2594], ["H", 0.6667, 0.6667, 0.2594], ["H", 0.8333, 0.0, 0.2594], ["H", 0.6667, 0.1667, 0.2594], ["H", 0.8333, 0.5, 0.2594], ["H", 0.0, 0.8333, 0.2594], ["H", 0.0, 0.3333, 0.2594], ["O", 0.4136, 0.0966, 0.7454], ["Ta", 0.1421, 0.3541, 0.7174], ["Ta", 0.714, 0.2447, 0.7739], ["O", 0.9947, 0.031, 0.9627], ["Si", 0.5051, 0.1836, 0.6557], ["Si", 0.8369, 0.614, 0.7812], ["N", 0.3469, 0.6648, 0.9621], ["Si", 0.7714, 0.7364, 0.7215], ["O", 0.1505, 0.8302, 0.9649], ["O", 0.2151, 0.9342, 0.8084], ["O", 0.3256, 0.5289, 0.7261], ["Ta", 0.8864, 0.5073, 0.7275], ["N", 0.568, 0.2473, 0.7957], ["O", 0.003, 0.5446, 0.962], ["O", 0.3506, 0.3471, 0.9116], ["O", 0.3565, 0.1573, 0.6383], ["O", 0.0349, 0.1916, 0.9186], ["O", 0.3492, 0.6856, 0.8322], ["O", 0.7269, 0.3183, 0.734], ["N", 0.0596, 0.2674, 0.7575], ["Ta", 0.1572, 0.6382, 0.6662], ["O", 0.3181, 0.1721, 0.9652], ["O", 0.0432, 0.8471, 0.8558], ["O", 0.4909, 0.0774, 0.6842], ["O", 0.4367, 0.521, 0.8061], ["N", 0.3408, 0.7683, 0.6936], ["O", 0.4958, 0.3057, 0.6829], ["O", 0.5112, 0.3563, 0.8513], ["O", 0.5186, 0.5055, 0.64], ["Si", 0.9003, 0.0821, 0.9406], ["O", 0.8991, 0.8452, 0.6991], ["O", 0.525, 0.2264, 0.91], ["Si", 0.0532, 0.8882, 0.8212], ["N", 0.1443, 0.395, 0.8174], ["O", 0.8584, 0.682, 0.9636], ["O", 0.4816, 0.6682, 0.9035], ["O", 0.8643, 0.1674, 0.6404], ["N", 0.8858, 0.483, 0.7761], ["Ta", 0.1193, 0.1551, 0.7825], ["O", 0.6242, 0.8518, 0.6423], ["Ta", 0.2136, 0.2192, 0.9373], ["O", 0.2248, 0.2428, 0.8606], ["N", 0.0648, 0.4915, 0.7348], ["O", 0.8026, 0.9564, 0.9149], ["O", 0.8036, 0.4852, 0.6899], ["O", 0.0507, 0.7007, 0.6897], ["O", 0.6594, 0.823, 0.9643], ["O", 0.6983, 0.1369, 0.9008], ["O", 0.0218, 0.0228, 0.8148], ["O", 0.6877, 0.0642, 0.7576], ["Ta", 0.5091, 0.9006, 0.6709], ["O", 0.1511, 0.8234, 0.6399], ["O", 0.7238, 0.8326, 0.7417], ["Ta", 0.6316, 0.1759, 0.9401], ["O", 0.1887, 0.7837, 0.7494], ["O", 0.6383, 0.9474, 0.7025], ["Ta", 0.4995, 0.6643, 0.9449], ["N", 0.8347, 0.6513, 0.7442], ["Ta", 0.1114, 0.3221, 0.8574], ["Ta", 0.0469, 0.8798, 0.6722], ["O", 0.2089, 0.5015, 0.8766], ["Si", 0.3091, 0.5555, 0.8094], ["O", 0.8189, 0.656, 0.6414], ["Si", 0.0069, 0.167, 0.6551], ["Ta", 0.6625, 0.5027, 0.6665], ["O", 0.1864, 0.3371, 0.9651], ["O", 0.9447, 0.7505, 0.8015], ["Ta", 0.2485, 0.9595, 0.7671], ["O", 0.5856, 0.8781, 0.8639], ["N", 0.5006, 0.0218, 0.9611], ["Ta", 0.5078, 0.3783, 0.8101], ["O", 0.6497, 0.6195, 0.6984], ["O", 0.0256, 0.7385, 0.9155], ["O", 0.5055, 0.5095, 0.9646], ["O", 0.2768, 0.2769, 0.7214], ["O", 0.2425, 0.5923, 0.7799], ["N", 0.6539, 0.3293, 0.6409], ["O", 0.3257, 0.0508, 0.8649], ["Ta", 0.3606, 0.1677, 0.7111], ["O", 0.3314, 0.7067, 0.6389], ["Ta", 0.0355, 0.4175, 0.7799], ["Ta", 0.2909, 0.6819, 0.7335], ["O", 0.3137, 0.2502, 0.7923], ["Ta", 0.3953, 0.2287, 0.8829], ["Ta", 0.3768, 0.7088, 0.8741], ["O", 0.6763, 0.3372, 0.9646], ["Ta", 0.7501, 0.024, 0.8815], ["O", 0.6819, 0.5447, 0.7976], ["O", 0.0178, 0.5203, 0.6372], ["O", 0.0213, 0.1962, 0.6902], ["O", 0.1476, 0.3054, 0.6392], ["O", 0.8659, 0.2561, 0.7983], ["O", 0.5052, 0.0238, 0.6366], ["Si", 0.0074, 0.6935, 0.9501], ["O", 0.9108, 0.1642, 0.8592], ["N", 0.8129, 0.1544, 0.9586], ["N", 0.0065, 0.0087, 0.6437], ["N", 0.1164, 0.0165, 0.7563], ["Si", 0.6368, 0.9206, 0.7385], ["N", 0.2924, 0.8077, 0.8888], ["O", 0.4717, 0.8139, 0.7498], ["Ta", 0.1685, 0.8872, 0.8892], ["N", 0.2069, 0.0175, 0.6919], ["O", 0.1412, 0.4752, 0.6832], ["O", 0.2071, 0.0593, 0.9113]]}, "structure_after_r2scan": {"lattice_angstrom": [[9.228, 5.328, 0.0], [-9.228, 5.328, 0.0], [0.0, 0.0, 45.386]], "sites_fractional": [["Si", 0.0008, 0.4989, 0.6018], ["Si", 0.1645, 0.8294, 0.6033], ["Si", 0.9999, 0.9955, 0.605], ["Si", 0.1653, 0.3281, 0.6036], ["Si", 0.3331, 0.6712, 0.6029], ["Si", 0.3365, 0.1639, 0.603], ["Si", 0.5011, 0.4983, 0.6044], ["Si", 0.6601, 0.835, 0.6062], ["Si", 0.5008, 0.0008, 0.6004], ["Si", 0.6672, 0.3315, 0.6035], ["Si", 0.8298, 0.6628, 0.6047], ["Si", 0.8378, 0.1651, 0.6044], ["C", 0.1664, 0.6662, 0.5887], ["C", 0.331, 0.9959, 0.5889], ["C", 0.1677, 0.1629, 0.5901], ["C", 0.3329, 0.4998, 0.592], ["C", 0.4994, 0.8335, 0.5889], ["C", 0.5002, 0.3329, 0.5893], ["C", 0.6656, 0.669, 0.5915], ["C", 0.8321, 0.9962, 0.5911], ["C", 0.6713, 0.1668, 0.5897], ["C", 0.8328, 0.4992, 0.59], ["C", 0.9974, 0.8295, 0.5909], ["C", 0.0006, 0.3316, 0.5895], ["Si", 0.1669, 0.667, 0.5477], ["Si", 0.3322, 0.9988, 0.5478], ["Si", 0.1668, 0.1657, 0.5485], ["Si", 0.3331, 0.4996, 0.549], ["Si", 0.5002, 0.8332, 0.5478], ["Si", 0.4999, 0.3335, 0.5483], ["Si", 0.6668, 0.6677, 0.5491], ["Si", 0.8327, 0.9987, 0.549], ["Si", 0.6684, 0.1672, 0.5482], ["Si", 0.8328, 0.4998, 0.5484], ["Si", 0.9991, 0.8326, 0.5487], ["Si", 0.9997, 0.3325, 0.5482], ["C", 0.1667, 0.5, 0.5346], ["C", 0.3333, 0.8333, 0.5346], ["C", 0.1667, 1.0, 0.5346], ["C", 0.3333, 0.3333, 0.5346], ["C", 0.5, 0.6667, 0.5346], ["C", 0.5, 0.1667, 0.5346], ["C", 0.6667, 0.5, 0.5346], ["C", 0.8333, 0.8333, 0.5346], ["C", 0.6667, 1.0, 0.5346], ["C", 0.8333, 0.3333, 0.5346], ["C", 0.0, 0.6667, 0.5346], ["C", 0.0, 0.1667, 0.5346], ["Si", 0.1667, 0.5, 0.4928], ["Si", 0.3333, 0.8333, 0.4928], ["Si", 0.1667, 1.0, 0.4928], ["Si", 0.3333, 0.3333, 0.4928], ["Si", 0.5, 0.6667, 0.4928], ["Si", 0.5, 0.1667, 0.4928], ["Si", 0.6667, 0.5, 0.4928], ["Si", 0.8333, 0.8333, 0.4928], ["Si", 0.6667, 1.0, 0.4928], ["Si", 0.8333, 0.3333, 0.4928], ["Si", 0.0, 0.6667, 0.4928], ["Si", 0.0, 0.1667, 0.4928], ["C", 0.1667, 0.6667, 0.479], ["C", 0.3333, 0.0, 0.479], ["C", 0.1667, 0.1667, 0.479], ["C", 0.3333, 0.5, 0.479], ["C", 0.5, 0.8333, 0.479], ["C", 0.5, 0.3333, 0.479], ["C", 0.6667, 0.6667, 0.479], ["C", 0.8333, 0.0, 0.479], ["C", 0.6667, 0.1667, 0.479], ["C", 0.8333, 0.5, 0.479], ["C", 0.0, 0.8333, 0.479], ["C", 0.0, 0.3333, 0.479], ["Si", 0.1667, 0.6667, 0.4374], ["Si", 0.3333, 0.0, 0.4374], ["Si", 0.1667, 0.1667, 0.4374], ["Si", 0.3333, 0.5, 0.4374], ["Si", 0.5, 0.8333, 0.4374], ["Si", 0.5, 0.3333, 0.4374], ["Si", 0.6667, 0.6667, 0.4374], ["Si", 0.8333, 0.0, 0.4374], ["Si", 0.6667, 0.1667, 0.4374], ["Si", 0.8333, 0.5, 0.4374], ["Si", 0.0, 0.8333, 0.4374], ["Si", 0.0, 0.3333, 0.4374], ["C", 1.0, 0.5, 0.4236], ["C", 0.1667, 0.8333, 0.4236], ["C", 0.0, 0.0, 0.4236], ["C", 0.1667, 0.3333, 0.4236], ["C", 0.3333, 0.6667, 0.4236], ["C", 0.3333, 0.1667, 0.4236], ["C", 0.5, 0.5, 0.4236], ["C", 0.6667, 0.8333, 0.4236], ["C", 0.5, 1.0, 0.4236], ["C", 0.6667, 0.3333, 0.4236], ["C", 0.8333, 0.6667, 0.4236], ["C", 0.8333, 0.1667, 0.4236], ["Si", 1.0, 0.5, 0.3819], ["Si", 0.1667, 0.8333, 0.3819], ["Si", 0.0, 0.0, 0.3819], ["Si", 0.1667, 0.3333, 0.3819], ["Si", 0.3333, 0.6667, 0.3819], ["Si", 0.3333, 0.1667, 0.3819], ["Si", 0.5, 0.5, 0.3819], ["Si", 0.6667, 0.8333, 0.3819], ["Si", 0.5, 1.0, 0.3819], ["Si", 0.6667, 0.3333, 0.3819], ["Si", 0.8333, 0.6667, 0.3819], ["Si", 0.8333, 0.1667, 0.3819], ["C", 0.1667, 0.6667, 0.368], ["C", 0.3333, 0.0, 0.368], ["C", 0.1667, 0.1667, 0.368], ["C", 0.3333, 0.5, 0.368], ["C", 0.5, 0.8333, 0.368], ["C", 0.5, 0.3333, 0.368], ["C", 0.6667, 0.6667, 0.368], ["C", 0.8333, 0.0, 0.368], ["C", 0.6667, 0.1667, 0.368], ["C", 0.8333, 0.5, 0.368], ["C", 0.0, 0.8333, 0.368], ["C", 0.0, 0.3333, 0.368], ["H", 0.1667, 0.6667, 0.3444], ["H", 0.3333, 0.0, 0.3444], ["H", 0.1667, 0.1667, 0.3444], ["H", 0.3333, 0.5, 0.3444], ["H", 0.5, 0.8333, 0.3444], ["H", 0.5, 0.3333, 0.3444], ["H", 0.6667, 0.6667, 0.3444], ["H", 0.8333, 0.0, 0.3444], ["H", 0.6667, 0.1667, 0.3444], ["H", 0.8333, 0.5, 0.3444], ["H", 0.0, 0.8333, 0.3444], ["H", 0.0, 0.3333, 0.3444], ["Si", 0.0008, 0.5068, 0.9985], ["Si", 0.1667, 0.8356, 0.001], ["Si", 0.9975, 0.0034, 0.0005], ["Si", 0.17, 0.3359, 0.0005], ["Si", 0.334, 0.6673, 0.9999], ["Si", 0.3304, 0.1656, 0.0011], ["Si", 0.4998, 0.4991, 0.0013], ["Si", 0.6645, 0.8332, 0.0012], ["Si", 0.4985, 0.0015, 0.999], ["Si", 0.6684, 0.3347, 0.0009], ["Si", 0.8346, 0.6693, 0.0003], ["Si", 0.8293, 0.1653, 0.9976], ["C", 0.1673, 0.6682, 0.0138], ["C", 0.3327, 0.0006, 0.0139], ["C", 0.1645, 0.167, 0.0146], ["C", 0.3339, 0.5007, 0.0146], ["C", 0.4994, 0.8356, 0.0139], ["C", 0.4998, 0.3326, 0.0137], ["C", 0.6675, 0.6671, 0.0141], ["C", 0.8315, 0.0013, 0.0135], ["C", 0.667, 0.1674, 0.0138], ["C", 0.8339, 0.5023, 0.0139], ["C", 0.9997, 0.8376, 0.014], ["C", 0.9992, 0.3359, 0.0111], ["Si", 0.1668, 0.6665, 0.0553], ["Si", 0.3333, 0.9997, 0.0554], ["Si", 0.166, 0.1663, 0.0558], ["Si", 0.3332, 0.5001, 0.0557], ["Si", 0.4997, 0.834, 0.0553], ["Si", 0.4999, 0.333, 0.0555], ["Si", 0.6671, 0.6666, 0.0556], ["Si", 0.8328, 0.0004, 0.0553], ["Si", 0.6671, 0.1663, 0.0552], ["Si", 0.8336, 0.5003, 0.0554], ["Si", 0.9998, 0.8344, 0.0555], ["Si", 0.9994, 0.334, 0.0544], ["C", 0.1667, 0.5, 0.0692], ["C", 0.3333, 0.8333, 0.0692], ["C", 0.1667, 1.0, 0.0692], ["C", 0.3333, 0.3333, 0.0692], ["C", 0.5, 0.6667, 0.0692], ["C", 0.5, 0.1667, 0.0692], ["C", 0.6667, 0.5, 0.0692], ["C", 0.8333, 0.8333, 0.0692], ["C", 0.6667, 1.0, 0.0692], ["C", 0.8333, 0.3333, 0.0692], ["C", 0.0, 0.6667, 0.0692], ["C", 0.0, 0.1667, 0.0692], ["Si", 0.1667, 0.5, 0.111], ["Si", 0.3333, 0.8333, 0.111], ["Si", 0.1667, 1.0, 0.111], ["Si", 0.3333, 0.3333, 0.111], ["Si", 0.5, 0.6667, 0.111], ["Si", 0.5, 0.1667, 0.111], ["Si", 0.6667, 0.5, 0.111], ["Si", 0.8333, 0.8333, 0.111], ["Si", 0.6667, 1.0, 0.111], ["Si", 0.8333, 0.3333, 0.111], ["Si", 0.0, 0.6667, 0.111], ["Si", 0.0, 0.1667, 0.111], ["C", 0.1667, 0.6667, 0.1248], ["C", 0.3333, 0.0, 0.1248], ["C", 0.1667, 0.1667, 0.1248], ["C", 0.3333, 0.5, 0.1248], ["C", 0.5, 0.8333, 0.1248], ["C", 0.5, 0.3333, 0.1248], ["C", 0.6667, 0.6667, 0.1248], ["C", 0.8333, 0.0, 0.1248], ["C", 0.6667, 0.1667, 0.1248], ["C", 0.8333, 0.5, 0.1248], ["C", 0.0, 0.8333, 0.1248], ["C", 0.0, 0.3333, 0.1248], ["Si", 0.1667, 0.6667, 0.1664], ["Si", 0.3333, 0.0, 0.1664], ["Si", 0.1667, 0.1667, 0.1664], ["Si", 0.3333, 0.5, 0.1664], ["Si", 0.5, 0.8333, 0.1664], ["Si", 0.5, 0.3333, 0.1664], ["Si", 0.6667, 0.6667, 0.1664], ["Si", 0.8333, 0.0, 0.1664], ["Si", 0.6667, 0.1667, 0.1664], ["Si", 0.8333, 0.5, 0.1664], ["Si", 0.0, 0.8333, 0.1664], ["Si", 0.0, 0.3333, 0.1664], ["C", 1.0, 0.5, 0.1802], ["C", 0.1667, 0.8333, 0.1802], ["C", 0.0, 0.0, 0.1802], ["C", 0.1667, 0.3333, 0.1802], ["C", 0.3333, 0.6667, 0.1802], ["C", 0.3333, 0.1667, 0.1802], ["C", 0.5, 0.5, 0.1802], ["C", 0.6667, 0.8333, 0.1802], ["C", 0.5, 1.0, 0.1802], ["C", 0.6667, 0.3333, 0.1802], ["C", 0.8333, 0.6667, 0.1802], ["C", 0.8333, 0.1667, 0.1802], ["Si", 1.0, 0.5, 0.2219], ["Si", 0.1667, 0.8333, 0.2219], ["Si", 0.0, 0.0, 0.2219], ["Si", 0.1667, 0.3333, 0.2219], ["Si", 0.3333, 0.6667, 0.2219], ["Si", 0.3333, 0.1667, 0.2219], ["Si", 0.5, 0.5, 0.2219], ["Si", 0.6667, 0.8333, 0.2219], ["Si", 0.5, 1.0, 0.2219], ["Si", 0.6667, 0.3333, 0.2219], ["Si", 0.8333, 0.6667, 0.2219], ["Si", 0.8333, 0.1667, 0.2219], ["C", 0.1667, 0.6667, 0.2358], ["C", 0.3333, 0.0, 0.2358], ["C", 0.1667, 0.1667, 0.2358], ["C", 0.3333, 0.5, 0.2358], ["C", 0.5, 0.8333, 0.2358], ["C", 0.5, 0.3333, 0.2358], ["C", 0.6667, 0.6667, 0.2358], ["C", 0.8333, 0.0, 0.2358], ["C", 0.6667, 0.1667, 0.2358], ["C", 0.8333, 0.5, 0.2358], ["C", 0.0, 0.8333, 0.2358], ["C", 0.0, 0.3333, 0.2358], ["H", 0.1667, 0.6667, 0.2594], ["H", 0.3333, 0.0, 0.2594], ["H", 0.1667, 0.1667, 0.2594], ["H", 0.3333, 0.5, 0.2594], ["H", 0.5, 0.8333, 0.2594], ["H", 0.5, 0.3333, 0.2594], ["H", 0.6667, 0.6667, 0.2594], ["H", 0.8333, 0.0, 0.2594], ["H", 0.6667, 0.1667, 0.2594], ["H", 0.8333, 0.5, 0.2594], ["H", 0.0, 0.8333, 0.2594], ["H", 0.0, 0.3333, 0.2594], ["O", 0.4148, 0.0792, 0.745], ["Ta", 0.147, 0.3376, 0.7173], ["Ta", 0.717, 0.223, 0.7736], ["O", 0.9926, 0.0239, 0.963], ["Si", 0.5062, 0.1759, 0.6556], ["Si", 0.8379, 0.5903, 0.7811], ["N", 0.3506, 0.6616, 0.9627], ["Si", 0.7724, 0.7176, 0.7217], ["O", 0.1482, 0.8249, 0.9651], ["O", 0.2173, 0.9092, 0.8083], ["O", 0.3304, 0.5123, 0.7245], ["Ta", 0.888, 0.488, 0.727], ["N", 0.5733, 0.2232, 0.7969], ["O", 0.002, 0.54, 0.9624], ["O", 0.3507, 0.3342, 0.9116], ["O", 0.358, 0.152, 0.6384], ["O", 0.0314, 0.1795, 0.9185], ["O", 0.3571, 0.6662, 0.8317], ["O", 0.7307, 0.2989, 0.7339], ["N", 0.0671, 0.2502, 0.7575], ["Ta", 0.1589, 0.6283, 0.6658], ["O", 0.316, 0.1635, 0.9653], ["O", 0.0413, 0.8251, 0.8553], ["O", 0.4912, 0.0694, 0.6845], ["O", 0.4352, 0.4923, 0.8059], ["N", 0.3448, 0.7584, 0.6935], ["O", 0.4973, 0.2971, 0.683], ["O", 0.5137, 0.3364, 0.8516], ["O", 0.5193, 0.4997, 0.6403], ["Si", 0.8972, 0.0725, 0.9407], ["O", 0.9006, 0.8285, 0.6997], ["O", 0.5223, 0.2123, 0.9103], ["Si", 0.0552, 0.8657, 0.8207], ["N", 0.146, 0.3812, 0.8174], ["O", 0.8578, 0.6779, 0.9641], ["O", 0.4759, 0.6534, 0.9035], ["O", 0.864, 0.1608, 0.6406], ["N", 0.8881, 0.461, 0.7763], ["Ta", 0.1225, 0.1314, 0.782], ["O", 0.6265, 0.845, 0.642], ["Ta", 0.2114, 0.2077, 0.9371], ["O", 0.2249, 0.228, 0.8607], ["N", 0.0671, 0.4712, 0.7353], ["O", 0.7977, 0.9454, 0.9154], ["O", 0.8038, 0.4746, 0.6903], ["O", 0.0552, 0.6901, 0.6898], ["O", 0.6596, 0.8187, 0.9648], ["O", 0.7029, 0.1314, 0.9014], ["O", 0.0254, 0.0017, 0.8146], ["O", 0.6899, 0.0422, 0.7575], ["Ta", 0.5108, 0.8908, 0.6703], ["O", 0.1508, 0.8156, 0.6399], ["O", 0.7218, 0.8121, 0.7416], ["Ta", 0.6336, 0.1697, 0.9405], ["O", 0.1873, 0.7611, 0.7491], ["O", 0.6376, 0.9328, 0.7022], ["Ta", 0.501, 0.6607, 0.9451], ["N", 0.8327, 0.6288, 0.7443], ["Ta", 0.1109, 0.3069, 0.8575], ["Ta", 0.0463, 0.8698, 0.6716], ["O", 0.2065, 0.4854, 0.8762], ["Si", 0.3135, 0.5355, 0.8087], ["O", 0.8192, 0.6482, 0.6416], ["Si", 0.0067, 0.1589, 0.6547], ["Ta", 0.6624, 0.494, 0.6661], ["O", 0.1867, 0.3291, 0.9647], ["O", 0.9451, 0.7272, 0.8013], ["Ta", 0.2515, 0.9376, 0.767], ["O", 0.5804, 0.8699, 0.8652], ["N", 0.5021, 0.0164, 0.9614], ["Ta", 0.5106, 0.354, 0.8104], ["O", 0.6478, 0.6037, 0.6989], ["O", 0.0221, 0.7277, 0.9156], ["O", 0.5066, 0.5069, 0.9648], ["O", 0.2776, 0.2561, 0.7227], ["O", 0.2507, 0.5717, 0.7787], ["N", 0.6548, 0.3229, 0.641], ["O", 0.325, 0.0335, 0.8651], ["Ta", 0.3651, 0.1511, 0.7107], ["O", 0.334, 0.702, 0.6389], ["Ta", 0.0403, 0.3976, 0.7798], ["Ta", 0.2901, 0.6621, 0.7324], ["O", 0.3159, 0.2212, 0.7923], ["Ta", 0.3926, 0.2119, 0.8831], ["Ta", 0.3768, 0.6948, 0.8736], ["O", 0.6778, 0.3316, 0.9647], ["Ta", 0.7487, 0.0151, 0.8817], ["O", 0.6838, 0.5203, 0.7978], ["O", 0.0179, 0.5112, 0.6373], ["O", 0.023, 0.1852, 0.69], ["O", 0.1467, 0.2996, 0.6393], ["O", 0.8695, 0.2334, 0.7974], ["O", 0.507, 0.0192, 0.6368], ["Si", 0.0055, 0.6878, 0.9502], ["O", 0.9105, 0.1533, 0.8594], ["N", 0.8134, 0.1484, 0.9591], ["N", 0.0059, 0.001, 0.6437], ["N", 0.1144, 0.9882, 0.7568], ["Si", 0.6349, 0.8998, 0.7378], ["N", 0.2847, 0.787, 0.8886], ["O", 0.4698, 0.7948, 0.7492], ["Ta", 0.1663, 0.8721, 0.8887], ["N", 0.2052, 0.0039, 0.6919], ["O", 0.1438, 0.4689, 0.6842], ["O", 0.2059, 0.0475, 0.911]]}, "definitions": "The barrier for holes is the channel's valence edge less the insulator's, and that for electrons is the insulator's conduction edge less the channel's. By our own rule, the glass's valence edge passes over one filled level for every 20 anions, which in oxides usually puts it 0.2 to 0.7 eV under the highest, and with nitrogen can put it further. Its conduction edge passes over up to as many empty levels that are spread over fewer than ten atoms.", "run_times": ["r²SCAN and HSE06 on the channel's crystal (8 atoms): 8 s on 16 vCPUs (Intel Xeon).", "melt, quench and vibrations of the glass with PET-MAD, 6 runs (104 atoms): 2,052 to 2,814 s each on 4 vCPUs (AMD EPYC).", "r²SCAN relaxation of the glass in the DFT code, 6 runs (104 atoms): 312 to 762 s each on 16 vCPUs (Intel Xeon).", "levels of the glass in the DFT code, once with HSE06 and twice with dielectric-dependent PBE0, 6 runs (104 atoms): 174 to 1,198 s each on 16 vCPUs (AMD EPYC, Intel Xeon).", "melt and quench of the insulator on the channel with PET-MAD, 10 runs (273 atoms): 737 to 3,133 s each on 16 vCPUs (AMD EPYC, Intel Xeon).", "r²SCAN relaxation of the stack in the DFT code, 10 runs (369 atoms): 167 to 811 s each on 16 vCPUs (Intel Xeon)."]}